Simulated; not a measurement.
{"formula": "CoRh2Te6", "space_group": "C2/m", "property": "electric field gradients and quadrupole couplings", "method": {"name": "r²SCAN+rVV10", "program": "dft", "known_error": "In our tests on 74 crystals, 83 quadrupole couplings of various elements lay typically 10% from the measured ones, and within 25% four times in five, though small ones can be far off."}, "notes": ["The gradients are for atoms at rest. Vzz is the tensor's principal value of largest size. A coupling is the size of eQVzz/h, for the isotope's tabulated quadrupole moment Q (Stone, IAEA, INDC(NDS)-0833, 2021). A site's number counts its element's sites in the structure's order.", "Spin–orbit coupling is left out, which can move the gradients at and beside Te. In our tests it moved some heavy elements' by next to nothing, and Bi's in Bi₂Se₃ by over half."], "caution": "Some of these results are doubtful; see the notes after them.", "structure": {"cell": {"a": 12.842, "b": 3.852, "c": 8.637, "beta": 97.1}, "sites": [["Co", "2a", 0, 0, 0], ["Rh", "4i", 0.3362, 0, 0.6693], ["Te", "4i", 0.0227, 0, 0.2965], ["Te", "4i", 0.3058, 0, 0.3601], ["Te", "4i", 0.368, 0, -0.0232]], "relaxed_in": "r²SCAN+rVV10", "starting_structure": "a calculated one from the Alexandria database"}, "values": {"sites": {"Co": {"Vzz_1e21_V_per_m2": 1.84, "asymmetry": 0.37, "Vzz_axis": "at 46° to its shortest bond (to Te)", "isotope": "59Co", "quadrupole_coupling_size_MHz": 18.7, "highest_NQR_line_MHz": 3.94}, "Rh": {"Vzz_1e21_V_per_m2": 1.55, "asymmetry": 0.54}, "Te1": {"Vzz_1e21_V_per_m2": -6.92, "asymmetry": 0.01}, "Te2": {"Vzz_1e21_V_per_m2": -5.64, "asymmetry": 0.74}, "Te3": {"Vzz_1e21_V_per_m2": -5.78, "asymmetry": 0.65}}}, "ground_state": {"method": "r²SCAN+rVV10", "program": "dft", "energy_above_hull_meV_per_atom": 36, "magnetic_order": "none"}, "notes_on_the_results": {"notes": ["By Löwdin's projections, Co's d orbitals hold 7.98 electrons, and dxy + dx²−y² − (dxz + dyz)/2 − dz² is +0.04, with z along the axis of Vzz. These counts move charge from anions to cations, so they compare only between sites with like neighbours, and to about 0.03 electron. A positive imbalance makes Vzz more positive, but uneven p orbitals, which aren't counted, often outweigh it.", "At Rh, Te1, Te2 and Te3, a coarser mesh of k-points may change the gradient by up to a quarter, or by 0.04 × 10²¹ V/m² where it is small.", "The remaining notes are on the crystal's structure and ground state.", "The crystal's relaxation moved far from the starting structure."]}, "run_times": {"this_property": ["r²SCAN+rVV10 single point with electric field gradients, 2 runs (9 atoms): 25 s (960 k-points) and 46 s (1,920 k-points) on 16 vCPUs (AMD EPYC).", "r²SCAN+rVV10 single point (9 atoms, 432 k-points): 22 s on 16 vCPUs (AMD EPYC).", "Together these used 25 vCPU-minutes."]}}